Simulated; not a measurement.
{"subject": "4H-SiC with Tl on 2.78% of the Si sites (1.3×10²¹ cm⁻³)", "series": ["Dopants on 2.78% of the Si sites of 4H-SiC (1.3×10²¹ cm⁻³)", "Tl on Si in 4H-SiC"], "host": {"name": "4H-SiC", "space_group": "P6_3mc", "conventional_vectors_ang": {"a": [1.539, -2.665, 0.0], "b": [-3.078, 0.0, 0.0], "c": [0.0, 0.0, -10.077]}, "about": "Its lattice was relaxed beforehand in our DFT code, with r²SCAN.", "conduction_edge_at": "M", "valence_edge_at": "Γ"}, "cell": {"about": "One neutral dopant in a periodic cell with the undoped lattice, so the dopants form an ordered array, all of them substitutional, with no pairs, clusters or compensating defects. It doesn't show whether so much can be dissolved, or how much of it would be active in a real sample. In particular, one neutral dopant can't form a negative DX centre by taking another's electron.", "formula": "Si35C36Tl", "nearest_dopants_apart_ang": 9.2, "vectors_ang": [[9.233, 0.0, 0.0], [-4.617, 7.996, 0.0], [0.0, 0.0, 10.077]]}, "structure": {"method": "r²SCAN in VASP 6.6.1 (our patched build), on a k-mesh of 3×3×3, through Γ, with our own optimiser. PBEsol first relaxed 12 starts with no symmetry in a cell of 72 atoms: the dopant on each of the 2 distinct sites, and on the best one or two, with its neighbours moved out or in, with a bond broken in either of two ways, and shaken. r²SCAN then relaxed the lowest few there, each with the symmetry that it nearly had, and the best once more with no symmetry and a bond stretched. A form with less symmetry is taken only if it's lower by about 0.03 eV. In r²SCAN, a dopant whose valence differs from the replaced atom's began with a moment, and unless one is given lost it, or was lower without it. A hybrid's own relaxation, which wasn't run, might trap a carrier that this leaves free.", "site": "Si 2b, beside 4 C (hexagonal)", "point_group": "3m", "keeps_the_site's_symmetry": true, "dopant's_move_ang": 0.03, "bonds_ang": ["C 2.144", "C 2.168", "C 2.168", "C 2.168"], "the_replaced_atom's_bonds_ang": ["C 1.886", "C 1.886", "C 1.886", "C 1.895"], "atoms_near_the_dopant_ang": ["Tl 0.000 0.000 0.000", "C 0.000 0.000 2.144", "C 1.757 1.014 -0.763", "C -1.757 1.014 -0.763", "C 0.000 -2.029 -0.763", "Si -1.555 2.686 -0.025", "Si 1.548 -2.690 -0.025", "Si 3.103 0.004 -0.025", "Si 1.555 2.686 -0.025", "Si -3.103 0.004 -0.025", "Si -1.548 -2.690 -0.025", "Si 1.549 0.894 2.551", "Si -1.549 0.894 2.551", "Si 0.000 -1.789 2.551", "Si 1.569 0.906 -2.587", "Si -1.569 0.906 -2.587", "Si 0.000 -1.811 -2.587", "C 1.534 -2.662 1.868", "C -1.538 2.659 1.868", "C 3.072 0.002 1.868", "C 1.538 2.659 1.868", "C -3.072 0.003 1.868", "C -1.534 -2.662 1.868", "C 0.000 3.553 -0.655", "C 3.077 -1.777 -0.655", "C -3.077 -1.777 -0.655", "C 1.542 -0.890 -3.165", "C 0.000 1.780 -3.165", "C -1.542 -0.890 -3.165"], "other_forms": [{"energy_over_it_eV": 0.1, "site": "Si 2a, beside 4 C (quasi-cubic)", "point_group": "3m", "keeps_the_site's_symmetry": true, "dopant's_move_ang": 0.06, "bonds_ang": ["C 2.133", "C 2.172", "C 2.172", "C 2.172"]}], "notes": ["Another site or form lies close, and the other methods might prefer it."]}, "lattice_strain": {"method": "r²SCAN in VASP 6.6.1 (our patched build): the doped cell's stress, less the undoped cell's and corrected for the plane waves' cutoff and the forces left on its atoms, over the host's stiffness. This is the strain that would free the cell, to first order, averaged over the dopant's orientations. It includes the free carriers' own effect. The bands below are at the undoped lattice, and the gap's further change is the undoped host's under this strain, in r²SCAN.", "known_error": "Against measured lattices, for 17 dopants in Si, Ge, diamond, GaAs, GaSb and two oxides, the median error in the strain over the dopants' density was 0.25 Å³, or 9%, with every sign right, which passed our check. In those oxides, Nb's in SrTiO₃ was 1% too large, and Sn's in In₂O₃ 37% too small. It has no layered host.", "mean_linear_strain_percent": 0.551, "by_axis_percent": {"across c": 0.482, "along c": 0.689}, "linear_strain_over_the_dopants'_density_ang3": 4.1, "gap's_further_change_eV": -0.021}, "bands": {"method": "Each method is a self-consistent run in VASP 6.6.1 (our patched build) on the structure above, with a Gaussian smearing of 0.08 eV and no spin–orbit coupling. Our own script unfolds its orbitals by projecting them on the host's Bloch states. A doped cell's band edge is where most of the weight of the host's edge state has gone, so the dopant's own states may lie in the gap beyond it. Where the dopant splits degenerate states, an edge or valley is the mean of those that fold onto one k-point of the cell. Changes are from the same cell with no dopant, and an edge's own shift is against the mean potential at the cores of the host's atoms beyond the dopant's neighbours. A share on an atom is that of the weight within all the atoms' spheres. Carriers count as free where over half of their orbital (or 35%, if that gives a whole number of them) lies on the host's few states nearest the edge, or nearly all on its nearest dozen, and the edge itself holds some. Two filled orbitals that share one such state evenly count as one. The plane waves reach 430 eV, with the PAW files C_GW, Si_GW and Tl_d_GW. Levels are from the doped cell's valence edge, and their ranges are over the k-points that were run. The dopant's own are the states with over a quarter of their weight on it, within the energies that were looked at. For these levels, an edge that isn't well defined is taken as the undoped cell's, aligned by the potential at the cores, or, in a cell with no free carriers or partly filled band, as its lowest empty level, if that is higher.", "known_error": "Which of a dopant's carriers are bound, and its own levels, weren't checked against measurements, and one dopant in a cell can't be a mixture of charge states. Mo on 6.25% of In₂O₃'s In sites has no free electrons here in HSE06, though measured Mo-doped films have 2 to 5×10²⁰ cm⁻³. In our tests on F in ZnO and Al in Si, a cutoff of 620 eV with finer grids moved the meta-GGAs' change of gap, Fermi level and mass by at most 1%. For Al in 54 atoms of Si, a finer k-mesh moved HSE06's by 3%, 1% and under 1%. The array's shape matters. For 147 dopants in two shapes of cell, scaled to one concentration, r²SCAN's change of gap differed by a median of 0.012 eV (28% of it), and for one in ten by over 0.04 eV, or more than its own size.", "HSE06, a screened hybrid": {"k_mesh": "2×2×2, shifted off Γ", "spin": "It was started with a moment, and the array's moments are all parallel. An edge's level is the two spins' mean.", "outcome": "It gives no free carriers to the host's bands. The Fermi level lies in a partly filled band of the dopant's own making.", "moment_bohr_magnetons": {"cell": 1.0, "in_the_dopant's_sphere": 0.08, "in_its_neighbours'": 0.35}, "undoped_gap_eV": 3.137, "conduction_edge": {"shift_eV": 0.106, "weight_kept_percent": 95, "on_the_dopant_percent": 1.4, "split_in_the_minority_spin_between": [{"shift_eV": 0.054, "weight_percent": 72}, {"shift_eV": 0.295, "weight_percent": 23}], "minority_spin_over_majority_eV": 0.012}, "valence_edge": {"note": "It isn't well defined, since the dopant spreads its weight over levels that lie well apart.", "split_in_the_majority_spin_between": [{"shift_eV": -0.284, "weight_percent": 39}, {"shift_eV": 0.186, "weight_percent": 56}]}, "impurity_bands_in_the_gap": [{"spin": "minority", "range_at_its_few_k_points_eV": [-0.07, 0.86], "on_the_dopant_percent": 16, "on_its_neighbours_percent": 34, "can_hold_electrons": 1}, {"spin": "minority", "range_at_its_few_k_points_eV": [0.65, 0.86], "on_the_dopant_percent": 17, "on_its_neighbours_percent": 38, "can_hold_electrons": 1}], "energies_looked_at_eV": [-1.0, 6.7], "notes": ["Its k-mesh is too coarse to give a wide band's mean level or filling, and may part one such band into several entries."]}, "r²SCAN, a meta-GGA": {"k_mesh": "6×6×6, shifted off Γ", "spin": "It was started with a moment, and the array's moments are all parallel. An edge's level is the two spins' mean.", "outcome": "It gives no free carriers to the host's bands. The Fermi level lies in a partly filled band of the dopant's own making.", "moment_bohr_magnetons": {"cell": 0.97, "in_the_dopant's_sphere": 0.08, "in_its_neighbours'": 0.32}, "undoped_gap_eV": 2.605, "conduction_edge": {"shift_eV": 0.111, "weight_kept_percent": 95, "on_the_dopant_percent": 1.4, "split_in_the_minority_spin_between": [{"shift_eV": 0.057, "weight_percent": 72}, {"shift_eV": 0.313, "weight_percent": 23}], "minority_spin_over_majority_eV": 0.014}, "valence_edge": {"note": "It isn't well defined, since the dopant spreads its weight over levels that lie well apart.", "split_in_the_majority_spin_between": [{"shift_eV": -0.26, "weight_percent": 44}, {"shift_eV": 0.218, "weight_percent": 51}]}, "impurity_bands_in_the_gap": [{"spin": "minority", "mean_eV": 0.37, "range_eV": [0.1, 0.56], "filled_percent": 19, "on_the_dopant_percent": 16, "on_its_neighbours_percent": 36, "can_hold_electrons": 1}], "energies_looked_at_eV": [-1.2, 6.2]}, "TASK, a meta-GGA made for band gaps": {"k_mesh": "6×6×6, shifted off Γ", "spin": "It was started with a moment, and the array's moments are all parallel. An edge's level is the two spins' mean.", "outcome": "The dopant mixes so strongly with the host's valence band that its holes are neither clearly free nor clearly bound, so they are given no number, Fermi level or mass.", "moment_bohr_magnetons": {"cell": 0.96, "in_the_dopant's_sphere": 0.08, "in_its_neighbours'": 0.33}, "undoped_gap_eV": 2.955, "conduction_edge": {"shift_eV": 0.117, "weight_kept_percent": 95, "on_the_dopant_percent": 1.4, "split_in_the_minority_spin_between": [{"shift_eV": 0.072, "weight_percent": 80}, {"shift_eV": 0.386, "weight_percent": 15}], "minority_spin_over_majority_eV": 0.012}, "valence_edge": {"note": "It isn't well defined, since the dopant spreads its weight over levels that lie well apart.", "split_in_the_majority_spin_between": [{"shift_eV": -0.27, "weight_percent": 45}, {"shift_eV": 0.238, "weight_percent": 50}]}, "impurity_bands_in_the_gap": [{"spin": "majority", "mean_eV": 0.05, "range_eV": [-0.15, 0.24], "filled_percent": 98, "on_the_dopant_percent": 13, "on_its_neighbours_percent": 32, "can_hold_electrons": 1}, {"spin": "minority", "mean_eV": 0.38, "range_eV": [0.1, 0.58], "filled_percent": 20, "on_the_dopant_percent": 16, "on_its_neighbours_percent": 36, "can_hold_electrons": 1}], "energies_looked_at_eV": [-1.0, 6.6]}, "LAK, a meta-GGA made for gaps and bonding": {"k_mesh": "6×6×6, shifted off Γ", "spin": "It was started with a moment, and the array's moments are all parallel. An edge's level is the two spins' mean.", "outcome": "It gives no free carriers to the host's bands. The Fermi level lies in a partly filled band of the dopant's own making.", "moment_bohr_magnetons": {"cell": 0.99, "in_the_dopant's_sphere": 0.09, "in_its_neighbours'": 0.34}, "undoped_gap_eV": 3.008, "conduction_edge": {"shift_eV": 0.101, "weight_kept_percent": 95, "on_the_dopant_percent": 1.4, "split_in_the_minority_spin_between": [{"shift_eV": 0.052, "weight_percent": 75}, {"shift_eV": 0.295, "weight_percent": 21}], "minority_spin_over_majority_eV": 0.008}, "valence_edge": {"note": "It isn't well defined, since the dopant spreads its weight over levels that lie well apart.", "split_in_the_majority_spin_between": [{"shift_eV": -0.25, "weight_percent": 49}, {"shift_eV": 0.266, "weight_percent": 46}]}, "impurity_bands_in_the_gap": [{"spin": "majority", "mean_eV": 0.09, "range_eV": [-0.06, 0.27], "filled_percent": 100, "on_the_dopant_percent": 14, "on_its_neighbours_percent": 33, "can_hold_electrons": 1}, {"spin": "minority", "mean_eV": 0.12, "range_eV": [-0.02, 0.65], "filled_percent": 82, "on_the_dopant_percent": 16, "on_its_neighbours_percent": 34, "can_hold_electrons": 1}, {"spin": "minority", "mean_eV": 0.47, "range_eV": [0.21, 0.65], "filled_percent": 18, "on_the_dopant_percent": 17, "on_its_neighbours_percent": 38, "can_hold_electrons": 1}], "energies_looked_at_eV": [-1.0, 6.6]}, "agreement": "The methods that give one agree on the number of free carriers."}, "run_times": ["PBEsol relaxation of a doped cell in VASP, 12 runs (72 atoms): 143 to 482 s each on 8 vCPUs (AMD EPYC).", "r²SCAN relaxation of a doped cell in VASP, 3 runs (72 atoms): 562 to 1,354 s each on 32 vCPUs (AMD EPYC, Intel Xeon).", "r²SCAN stress of the doped cell in VASP (72 atoms): 2,082 s on 32 vCPUs (AMD EPYC).", "r²SCAN stress of the undoped cell in VASP (72 atoms): 927 s on 32 vCPUs (AMD EPYC).", "r²SCAN bands of the doped cell in VASP (72 atoms): 1,201 s on 32 vCPUs (AMD EPYC).", "r²SCAN bands of the undoped cell in VASP (72 atoms): 351 s on 32 vCPUs (Intel Xeon).", "TASK bands of the doped cell in VASP (72 atoms): 821 s on 32 vCPUs (Intel Xeon).", "TASK bands of the undoped cell in VASP (72 atoms): 404 s on 32 vCPUs (AMD EPYC).", "LAK bands of the doped cell in VASP (72 atoms): 1,147 s on 32 vCPUs (AMD EPYC).", "LAK bands of the undoped cell in VASP (72 atoms): 518 s on 32 vCPUs (AMD EPYC).", "HSE06 bands of the doped cell in VASP (72 atoms): 3,544 s on 32 vCPUs (Intel Xeon).", "HSE06 bands of the undoped cell in VASP (72 atoms): 1,266 s on 32 vCPUs (AMD EPYC)."]}